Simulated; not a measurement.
{"formula": "Ag12Zn3Ga", "space_group": "P4/mmm", "property": "plasma frequency and Fermi velocity", "method": {"name": "r²SCAN", "program": "The DFT code and BoltzTraP2 26.3.1", "known_error": "In our tests on 28 metals, its plasma frequencies missed the measured ones by 13% in the median and were mostly too high, most of all in the magnets Fe and FeSn, at 1.7 and 2.6 times the measured."}, "notes": ["BoltzTraP2 interpolated the bands from 3570 irreducible k-points. The sums over the Fermi surface are at 300 K, without spin–orbit coupling. The plasma frequency is Drude's, unscreened. All electrons are taken to have one mean free path λ, which isn't calculated. Correlations that make electrons heavier are left out."], "values": {"plasma_frequency_eV": 7.51, "rms_fermi_velocity_1e5_m_per_s": 11.5, "resistivity_times_mean_free_path_1e-16_ohm_m2": 10.4, "lowest_plasma_frequency_eV": 7.27, "highest_plasma_frequency_eV": 7.63, "resistivity_times_mean_free_path_along_best_axis_1e-16_ohm_m2": 10.0, "resistivity_times_mean_free_path_along_worst_axis_1e-16_ohm_m2": 11.2}, "structure": {"cell": {"a": 4.051, "c": 16.172}, "sites": [["Ag", "1a", 0, 0, 0], ["Ag", "1b", 0, 0, 0.5], ["Ag", "2g", 0, 0, 0.2484], ["Ag", "4i", 0, 0.5, 0.1241], ["Ag", "4i", 0, 0.5, 0.373], ["Zn", "1c", 0.5, 0.5, 0], ["Zn", "2h", 0.5, 0.5, 0.2483], ["Ga", "1d", 0.5, 0.5, 0.5]], "relaxed_in": "r²SCAN", "starting_structure": "a calculated one from the Alexandria database"}, "ground_state": {"method": "r²SCAN", "program": "dft", "energy_above_hull_meV_per_atom": 24, "magnetic_order": "none"}, "notes_on_the_results": {"notes": ["The plasma frequency is 7.63 eV in the ab plane and 7.27 along c, with a root mean square of 7.51. On their own k-mesh, these sums have 0.27 states per eV and atom at the Fermi level.", "The resistivity times λ is 10.0 × 10⁻¹⁶ Ω m² in the ab plane and 11.2 along c, with a harmonic mean of 10.4."]}, "run_times": {"this_property": ["r²SCAN single point with band energies, 19 runs (16 atoms, 196 k-points): from 13 s (bands at 40 k-points) to 69 s (bands at 510 k-points) on 16 vCPUs, summing to 11 min.", "BoltzTraP2, band interpolation and Boltzmann transport, 5 runs (16 atoms): from 14 s (10 bands, 90 irreducible k-points) to 32 s (11 bands, 207 irreducible k-points) on 4 vCPUs (AMD EPYC), summing to 1.8 min.", "BoltzTraP2, band interpolation and Boltzmann transport (16 atoms, 11 bands, 3,570 irreducible k-points): 1.8 min on 32 vCPUs (AMD EPYC).", "Together these used 4.1 vCPU-hours."]}}